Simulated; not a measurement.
{"formula": "Rb3Sr2CaCl9", "space_group": "P-3m1", "property": "relaxed structure and formation energy", "method": {"name": "r²SCAN+rVV10", "program": "dft"}, "notes": ["A learned potential took the relaxation's first steps, and DFT finished it. No distortion of lower symmetry was looked for, except any that an order of spins or orbitals brings, so the crystal may be unstable against one.", "The hull is built from a list of measured and predicted phases of these elements, in the same method. Most of those were relaxed by a learned potential and then loosely by DFT, which in a few left the potential's cell as it was.", "A label such as Rb1 counts that element's sites, in the structure's order.", "The formation energy is relative to bcc Rb, fcc Sr (ferromagnetic in r²SCAN+rVV10, unlike the real metal; the moments lower that metal by about 8 meV per Sr atom), fcc Ca and Cl₂ molecules.", "Our list of phases has no other structure of this formula, so none was compared.", "The gap of a halide in r²SCAN+rVV10 is typically 25 to 35% too narrow, by our tests."], "structure": {"cell": {"a": 7.785, "c": 9.571}, "sites": [["Rb", "1a", 0, 0, 0], ["Rb", "2d", "1/3", "2/3", 0.3393], ["Sr", "2d", "1/3", "2/3", 0.8267], ["Ca", "1b", 0, 0, 0.5], ["Cl", "3e", 0.5, 0, 0], ["Cl", "6i", 0.1626, 0.8374, 0.6596]], "relaxed_in": "r²SCAN+rVV10", "before_relaxation": {"source": "a calculated one from the Alexandria database", "space_group": "P-3m1", "cell": {"a": 7.927, "c": 9.713}, "sites": [["Rb", "1a", 0, 0, 0], ["Rb", "2d", "1/3", "2/3", 0.3325], ["Sr", "2d", "1/3", "2/3", 0.8267], ["Ca", "1b", 0, 0, 0.5], ["Cl", "3e", 0.5, 0, 0], ["Cl", "6i", 0.1622, 0.8378, 0.6606]]}}, "values": {"formation_energy_eV_per_atom": -2.605, "energy_above_hull_meV_per_atom": 74, "cohesive_energy_eV_per_atom": 3.96, "band_gap_eV": 5.41, "gap_is_direct": false, "least_direct_gap_eV": 5.51, "density_g_per_cm3": 2.61, "volume_Å3_per_atom": 33.49, "magnetic_order": "none", "dimensions_of_bonding": 3, "is_polar": false, "nearest_neighbours_Å": {"Ca–Cl": 2.67, "Sr–Cl": 2.79, "Rb–Cl": 3.83}, "neighbours": {"Rb1": "12 Cl (6 at 3.89 and 6 at 3.93 Å) [RbCl₁₂ cuboctahedron]", "Rb2": "12 Cl (3 at 3.83, 6 at 3.89 and 3 at 3.95 Å) [RbCl₁₂ cuboctahedron]", "Sr": "6 Cl (3 at 2.79 and 3 at 2.80 Å) [SrCl₆ octahedron]", "Ca": "6 Cl at 2.67 Å [CaCl₆ octahedron]", "Cl1": "2 Sr at 2.79 Å (180° apart) and 4 Rb (2 at 3.89 and 2 at 3.95 Å)", "Cl2": "1 Ca at 2.67 Å, 1 Sr at 2.80 Å and 4 Rb (1 at 3.83, 2 at 3.89 and 1 at 3.93 Å)"}, "lowest_mixture_of_other_formulas": [{"formula": "RbSr2Cl5", "space_group": "P2_1/c", "share_of_atoms": 0.533, "formation_energy_eV_per_atom": -2.795, "structure_is_from": "the Materials Project"}, {"formula": "Rb4CaCl6", "space_group": "R-3c", "share_of_atoms": 0.244, "formation_energy_eV_per_atom": -2.455, "structure_is_from": "Alexandria"}, {"formula": "RbCaCl3", "space_group": "Pnma", "share_of_atoms": 0.222, "formation_energy_eV_per_atom": -2.646, "structure_is_from": "Alexandria"}], "energy_above_that_mixture_meV_per_atom": 74}, "notes_on_the_results": {"notes": ["Through its 6 Cl, Sr shares corners with 3 Sr (Sr–Cl–Sr 180°) and 3 Ca. Through its 6 Cl, Ca shares corners with 6 Sr. That count leaves out Rb.", "No moments survive from a start with parallel spins.", "The band gap is indirect, from A to Γ. The least direct gap lies at Γ."], "on_the_method": {"known_error": "On compounds with a large volume per atom in our tests, it missed measured formation enthalpies by 0.06 eV per atom and volumes by 1.7% on average. Its competing phases and elements may have used any of our builds. Put on one zero, their energies agreed within 0.13 meV per atom in nine of ten, but about one magnetic run in fifty ended in another state."}}, "run_times": {"relaxation_and_ground_state": ["The learned potential PET-MAD, first guess at the structure, which DFT may not use (15 atoms): 13 s on 4 vCPUs (Intel Xeon).", "r²SCAN+rVV10 single point (15 atoms, 18 k-points, spin-polarised): 21 s on 4 vCPUs (Intel Xeon).", "r²SCAN+rVV10 relaxation (15 atoms, 18 k-points, 8 steps): 38 s on 4 vCPUs (Intel Xeon).", "r²SCAN+rVV10 relaxation (15 atoms, 100 k-points, 2 steps): 7 s on 16 vCPUs (Intel Xeon).", "r²SCAN+rVV10 single point with band energies, 2 runs (15 atoms, 18 k-points): 9 s (bands at 31 k-points) and 10 s (bands at 44 k-points) on 16 vCPUs (Intel Xeon).", "Together these used 12 vCPU-minutes."]}}